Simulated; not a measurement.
{"formula": "YMg2SnN", "space_group": "P4/mmm", "property": "Bader charges", "method": {"name": "r²SCAN, with Bader's analysis of the density", "program": "our DFT code", "known_error": "In our tests on over 100 crystals, our DFT code's and VASP's mean charges of an element differed by 0.01 e in the median, and by about 0.3 e at most, in perchlorates, where our DFT code's match a calculation with all the electrons."}, "notes": ["A Bader charge is not an oxidation state: in a salt it's usually smaller, and in an alloy it also counts how the atoms share the space.", "Our own script averages the atoms' charges, and gives any maximum of the density on a bond between two like atoms of a non-metal or metalloid to those atoms.", "Electrons between the atoms, as in an electride, count as an atom's unless the density has a maximum there.", "The values leave out spin–orbit coupling."], "caution": "The crystal's structure or ground state is in some doubt; see the notes after the results.", "values": {"mean_charges_e": {"Y": 1.68, "Mg": 1.62, "Sn": -2.56, "N": -2.37}, "mean_basin_volumes_Å3": {"Y": 15.0, "Mg": 6.3, "Sn": 45.2, "N": 19.6}}, "structure": {"cell": {"a": 4.414, "c": 4.745}, "sites": [["Y", "1a", 0, 0, 0], ["Mg", "2e", 0, 0.5, 0.5], ["Sn", "1c", 0.5, 0.5, 0], ["N", "1b", 0, 0, 0.5]], "relaxed_in": "r²SCAN", "starting_structure": "a calculated one from the Alexandria database"}, "ground_state": {"method": "r²SCAN", "program": "our DFT code", "energy_above_hull_meV_per_atom": 46, "magnetic_order": "none"}, "notes_on_the_results": {"notes": ["The remaining notes are on the crystal's structure and ground state.", "The ground state's bands, in r²SCAN, touch or overlap only slightly, and that functional can close a real gap."]}, "run_times": {"this_property": ["Our DFT code, r²SCAN single point with Bader charges (5 atoms, 896 k-points): 8 s on 4 vCPUs (AMD EPYC)."]}}